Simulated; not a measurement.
{"formula": "CrFe14Ge", "space_group": "Cmmm", "property": "plasma frequency and Fermi velocity", "method": {"name": "r²SCAN", "program": "The DFT code and BoltzTraP2 26.3.1", "known_error": "In our tests on 28 metals, its plasma frequencies missed the measured ones by 13% in the median and were mostly too high, most of all in the magnets Fe and FeSn, at 1.7 and 2.6 times the measured."}, "notes": ["BoltzTraP2 interpolated the bands from 1281 irreducible k-points. The sums over the Fermi surface are at 300 K, without spin–orbit coupling. The plasma frequency is Drude's, unscreened. All electrons are taken to have one mean free path λ, which isn't calculated. Correlations that make electrons heavier are left out.", "These are the figures of the magnetic order that is given, and can change much with that order.", "The remaining notes are on the crystal's structure and ground state.", "r²SCAN puts the magnetic metals Cr, Fe and Co too low in energy beside many of their compounds, so one that has been made can seem unstable, most of all where that element is among its competing phases.", "r²SCAN can give a metal moments that are too large, or that the real one lacks, and can choose the wrong order."], "values": {"plasma_frequency_eV": 3.72, "rms_fermi_velocity_1e5_m_per_s": 3.19, "resistivity_times_mean_free_path_1e-16_ohm_m2": 14.6, "lowest_plasma_frequency_eV": 3.6, "highest_plasma_frequency_eV": 3.84, "resistivity_times_mean_free_path_along_best_axis_1e-16_ohm_m2": 13.9, "resistivity_times_mean_free_path_along_worst_axis_1e-16_ohm_m2": 16.1, "spin_polarisation_of_current_percent": 60}, "structure": {"cell": {"a": 5.911, "b": 8.036, "c": 8.037}, "sites": [["Cr", "2a", 0, 0, 0], ["Fe", "2c", 0.5, 0, 0.5], ["Fe", "2d", 0, 0, 0.5], ["Fe", "4e", 0.25, 0.25, 0], ["Fe", "4f", 0.25, 0.25, 0.5], ["Fe", "8n", 0, 0.2524, 0.248], ["Fe", "8o", 0.2479, 0, 0.2553], ["Ge", "2b", 0.5, 0, 0]], "relaxed_in": "r²SCAN", "starting_structure": "a calculated one from the Alexandria database"}, "ground_state": {"method": "r²SCAN", "program": "dft", "energy_above_hull_meV_per_atom": 41, "magnetic_order": "ferrimagnetic"}, "notes_on_the_results": {"notes": ["The plasma frequency is 3.84 eV along b, 3.72 along a and 3.60 along c, with a root mean square of 3.72.", "The resistivity times λ is 13.9 × 10⁻¹⁶ Ω m² along c, 13.9 along a and 16.1 along b, with a harmonic mean of 14.6.", "The mean plasma frequency is 3.33 eV for the majority spin and 1.66 eV for the minority spin, which add in squares. In these sums the two spins have 0.18 and 0.45 states per eV and atom, with root-mean-square velocities of 5.37 and 1.68 × 10⁵ m/s. With one relaxation time, the current's spin polarisation is 60%, in favour of the majority spin."]}, "run_times": {"this_property": ["r²SCAN single point with band energies, 15 runs (16 atoms, 1,152 k-points, spin-polarised): from 53 s (bands at 78 k-points) to 1.7 min (bands at 238 k-points) on 16 vCPUs (AMD EPYC), summing to 20 min.", "BoltzTraP2, band interpolation and Boltzmann transport, 4 runs (16 atoms): from 7 s (22 bands, 78 irreducible k-points) to 17 s (22 bands, 1,281 irreducible k-points) on 4 vCPUs (AMD EPYC), summing to 54 s.", "Together these used 5.4 vCPU-hours."]}}